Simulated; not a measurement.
{"formula": "Ag12Te6Se", "space_group": "R-3", "property": "Bader charges", "method": {"name": "r²SCAN, with Bader's analysis of the density", "program": "our DFT code", "known_error": "In our tests on over 100 crystals, our DFT code's and VASP's mean charges of an element differed by 0.01 e in the median, and by about 0.3 e at most, in perchlorates, where our DFT code's match a calculation with all the electrons."}, "notes": ["Sites are numbered by element in the order of the structure's list, and are given only where an element's atoms differ by 0.05 e or more.", "A Bader charge is not an oxidation state: in a salt it's usually smaller, and in an alloy it also counts how the atoms share the space.", "Our own script averages the atoms' charges, and gives any maximum of the density on a bond between two like atoms of a non-metal or metalloid to those atoms.", "Electrons between the atoms, as in an electride, count as an atom's unless the density has a maximum there.", "The values leave out spin–orbit coupling."], "caution": "The crystal's structure or ground state is in some doubt; see the notes after the results.", "structure": {"cell": {"a": 11.915, "c": 10.96}, "sites": [["Ag", "18f", 0.0357, 0.2252, 0.0896], ["Ag", "18f", 0.0776, 0.2524, 0.4345], ["Te", "18f", 0.0651, 0.227, 0.6952], ["Se", "3a", 0, 0, 0]], "relaxed_in": "r²SCAN", "starting_structure": "a calculated one from the Alexandria database"}, "values": {"mean_charges_e": {"Ag": 0.19, "Te": -0.28, "Se": -0.63}, "charges_of_unlike_sites_e": {"Ag1": 0.24, "Ag2": 0.14}, "mean_basin_volumes_Å3": {"Ag": 19.8, "Te": 31.1, "Se": 25.0}}, "ground_state": {"method": "r²SCAN", "program": "our DFT code", "energy_above_hull_meV_per_atom": 46, "magnetic_order": "none"}, "notes_on_the_results": {"notes": ["The remaining notes are on the crystal's structure and ground state.", "Started from a learned potential's guess instead, DFT relaxes the crystal into another form, with space group R-3 and 23.60 Å³ per atom, which is 4 meV per atom lower."]}, "run_times": {"this_property": ["Our DFT code, r²SCAN single point with Bader charges (19 atoms, 250 k-points): 30 s on 16 vCPUs (Intel Xeon)."]}}